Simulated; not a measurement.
{"material": "amorphous Al₆₉B₂₁Li₅Si₅ oxide", "family": "silicate glasses and oxynitrides", "design": {"base": "Al", "second": "Si", "second_percent": 5, "third": "B", "third_percent": 21, "fourth": "Li", "fourth_percent": 5, "nitrogen": 0}, "nominal_atomic_percent": {"Al": 27.88, "B": 8.48, "Li": 2.02, "O": 59.6, "Si": 2.02}, "method": "One cell of this glass, which learned potentials quenched from the melt and DFT then relaxed. One cell's values scatter about the glass's. Springs kept the hot anions from pairing. So fast a quench leaves more disorder than a real glass has, and the composition may really crystallise or unmix. VASP then calculated the cells in r²SCAN+rVV10 at one k-point, without spin. A cell counts as relaxed if no force is over 0.15 eV/Å. A learned potential proposes how the ions follow a strain or a field, and directions in which it slides are pinned. That can leave one cell's modulus a fifth too high. The moduli are Voigt's averages, an upper bound. Neighbours are counted within 1.32 times the cation's usual distance to its three nearest anions, and their means are over the cations. The mean bond length averages each kind of bond's median. The formation energy is from the elements' crystals and molecules, whose runs had their own cutoff and k-meshes, with no correction. The electrons' responses are plain r²SCAN's. The spectrum is of independent electrons on a finer mesh, with the empty bands raised by HSE06's shift. Tauc's line is fitted where α is 30,000 to 200,000 per cm, and no gap is given where it ends well below the cells' lowest transitions. The index is at 633 nm, from ε∞ in a finite field, with that spectrum's dispersion.", "check_against_measurements": {"summary": "Against measurements on dense films and bulk glasses of oxides and oxynitrides, this method's mean error, and its root-mean-square error in a change, were: density 1% low and 5% (45 cases); Young's modulus 18% low and 21% (29 cases); index 1% high and 3% (34 cases); dielectric constant κ 3% low and 37% (76 cases); Tauc gap 13% low and 23% (31 cases, and 1 with no value). Over amorphous materials of all sorts, they were 1% high and 2% for 50 bond lengths, and 1% high and 13% for 53 coordination numbers. No formation energy or thermal conductivity was compared.", "properties": {"density": {"bar": "met", "least_change_taken_as_resolved": "12%"}, "Young's modulus": {"bar": "missed, with an error in a change of 21% (23% among films), against a bar of 11% and 64% for predicting no change", "least_change_taken_as_resolved": "26%"}, "refractive index": {"bar": "missed, with an error in a change of 4.1% among films, against a bar of 3.5% and 19% for predicting no change", "least_change_taken_as_resolved": "7%"}, "dielectric constant κ": {"bar": "missed, with an error in a change of 37% (45% among films), against a bar of 15% and 90% for predicting no change", "least_change_taken_as_resolved": "57%"}, "Tauc gap": {"bar": "missed, with an error in a change of 23%, against a bar of 9% and 39% for predicting no change", "least_change_taken_as_resolved": "26%"}, "mean bond length": {"bar": "missed, with an error in a change of 2.7% among films, against a bar of 2% and 22% for predicting no change", "least_change_taken_as_resolved": "4%"}, "mean coordination number": {"bar": "missed, with an error in a change of 13% (15% among films), against a bar of 10% and 69% for predicting no change", "least_change_taken_as_resolved": "17%"}}}, "atoms_in_the_cell": {"Al": 28, "B": 8, "Li": 2, "O": 59, "Si": 2}, "density_g_per_cm3": 2.947, "youngs_modulus_gpa": 133.511, "mean_coordination": 4.25, "mean_bond_length_angstrom": 1.743, "formation_energy_ev_per_atom": -3.023, "bulk_modulus_gpa": 105.502, "shear_modulus_gpa": 51.785, "failures": [], "structure_from_the_learned_potential": {"cubic_cell_side_angstrom": 10.151, "positions_angstrom": {"Al": [[5.13, 7.254, 2.098], [3.184, 9.633, 8.047], [8.526, 4.704, 6.329], [9.584, 7.139, 1.157], [8.198, 8.542, 6.424], [6.346, 0.207, 5.259], [8.622, 1.407, 7.075], [5.172, 1.717, 1.272], [2.621, 6.766, 3.389], [5.851, 3.356, 9.242], [9.588, 6.695, 8.667], [4.415, 1.771, 4.329], [2.355, 7.407, 10.091], [5.341, 4.19, 6.122], [3.526, 2.405, 7.364], [2.236, 4.07, 5.08], [3.642, 8.71, 4.931], [9.692, 2.048, 3.954], [3.985, 5.098, 1.158], [1.126, 4.509, 2.211], [2.982, 6.771, 6.768], [8.804, 4.523, 3.086], [1.779, 4.897, 8.262], [2.759, 2.799, 0.034], [6.728, 6.225, 9.79], [10.146, 6.716, 5.359], [7.947, 1.218, 10.15], [0.276, 8.9, 3.807]], "B": [[9.448, 10.034, 1.863], [6.07, 4.943, 3.199], [2.502, 0.223, 3.122], [0.05, 1.808, 0.436], [0.944, 1.875, 5.968], [3.047, 10.093, 0.739], [0.675, 8.54, 7.388], [6.606, 2.758, 4.032]], "Li": [[8.918, 3.898, 9.297], [10.117, 9.812, 9.172]], "O": [[7.05, 4.556, 9.431], [8.015, 2.825, 3.82], [0.063, 0.437, 0.797], [0.199, 5.097, 8.895], [8.376, 6.855, 10.037], [7.103, 9.882, 3.808], [3.123, 9.097, 9.895], [2.195, 4.949, 3.573], [4.866, 5.503, 2.793], [5.199, 3.24, 7.61], [3.528, 1.234, 0.56], [9.128, 6.252, 6.935], [8.704, 0.792, 8.679], [2.707, 6.433, 8.637], [0.934, 7.219, 3.833], [9.879, 5.614, 1.98], [7.559, 0.064, 6.49], [6.051, 4.167, 4.36], [2.838, 3.544, 8.581], [2.027, 9.605, 4.199], [9.462, 8.469, 7.803], [5.601, 2.325, 2.96], [1.009, 2.789, 4.917], [2.832, 6.621, 1.485], [3.153, 6.993, 5.034], [4.639, 5.851, 6.648], [1.408, 9.496, 7.96], [2.402, 9.75, 1.885], [1.135, 2.26, 10.009], [5.44, 0.016, 1.674], [1.176, 7.523, 6.63], [4.623, 3.498, 0.464], [3.793, 3.168, 5.481], [7.21, 5.095, 2.527], [9.664, 8.615, 2.132], [3.697, 8.48, 6.84], [0.607, 7.527, 10.001], [6.15, 2.016, 5.181], [1.882, 1.799, 6.869], [8.009, 0.07, 1.419], [10.139, 3.299, 2.743], [8.599, 3.146, 7.049], [9.267, 5.171, 4.734], [3.04, 1.445, 3.28], [4.597, 0.091, 5.018], [5.162, 6.355, 0.509], [4.054, 0.92, 8.021], [6.843, 5.159, 6.488], [9.02, 2.501, 0.505], [4.062, 8.082, 3.195], [9.833, 0.445, 3.188], [6.366, 7.124, 8.344], [6.721, 7.93, 2.048], [9.899, 1.167, 5.793], [6.343, 1.842, 10.054], [6.653, 7.784, 5.911], [2.406, 4.188, 1.079], [9.321, 8.335, 5.098], [1.959, 5.081, 6.486]], "Si": [[6.103, 6.605, 6.874], [6.755, 9.516, 2.307]]}}, "structure_relaxed_by_dft": {"cubic_cell_side_angstrom": 10.151, "positions_angstrom": {"Al": [[5.11, 7.262, 2.085], [3.204, 9.633, 8.054], [8.525, 4.708, 6.326], [9.584, 7.138, 1.156], [8.195, 8.536, 6.429], [6.339, 0.205, 5.267], [8.62, 1.401, 7.073], [5.17, 1.725, 1.267], [2.622, 6.766, 3.391], [5.854, 3.354, 9.235], [9.588, 6.7, 8.666], [4.408, 1.775, 4.327], [2.359, 7.409, 10.092], [5.343, 4.191, 6.119], [3.544, 2.394, 7.365], [2.235, 4.073, 5.08], [3.639, 8.706, 4.936], [9.693, 2.053, 3.959], [3.991, 5.097, 1.15], [1.13, 4.511, 2.207], [2.98, 6.764, 6.767], [8.809, 4.519, 3.081], [1.781, 4.889, 8.267], [2.756, 2.801, 0.033], [6.728, 6.233, 9.784], [10.148, 6.716, 5.356], [7.938, 1.213, 0.002], [0.273, 8.896, 3.812]], "B": [[9.451, 10.033, 1.87], [6.072, 4.946, 3.193], [2.486, 0.231, 3.134], [0.046, 1.814, 0.442], [0.957, 1.859, 5.973], [3.046, 10.095, 0.747], [0.687, 8.541, 7.386], [6.603, 2.76, 4.028]], "Li": [[8.921, 3.896, 9.312], [10.126, 9.795, 9.187]], "O": [[7.046, 4.564, 9.417], [8.016, 2.828, 3.817], [0.068, 0.439, 0.802], [0.199, 5.101, 8.892], [8.376, 6.859, 10.037], [7.094, 9.892, 3.808], [3.127, 9.098, 9.9], [2.2, 4.945, 3.57], [4.866, 5.506, 2.779], [5.206, 3.239, 7.604], [3.519, 1.244, 0.571], [9.119, 6.259, 6.937], [8.712, 0.806, 8.683], [2.704, 6.427, 8.638], [0.933, 7.216, 3.834], [9.883, 5.611, 1.974], [7.558, 0.061, 6.492], [6.042, 4.172, 4.357], [2.836, 3.531, 8.571], [2.016, 9.603, 4.212], [9.467, 8.474, 7.803], [5.589, 2.333, 2.951], [0.993, 2.803, 4.942], [2.842, 6.628, 1.487], [3.159, 6.981, 5.034], [4.635, 5.848, 6.657], [1.429, 9.488, 7.966], [2.396, 9.754, 1.893], [1.128, 2.277, 10.011], [5.433, 0.02, 1.668], [1.178, 7.513, 6.629], [4.623, 3.501, 0.453], [3.791, 3.176, 5.479], [7.217, 5.086, 2.522], [9.664, 8.61, 2.134], [3.696, 8.476, 6.84], [0.608, 7.527, 10.001], [6.141, 2.014, 5.177], [1.926, 1.762, 6.844], [8.006, 0.07, 1.421], [10.15, 3.3, 2.748], [8.596, 3.139, 7.027], [9.265, 5.178, 4.731], [3.021, 1.457, 3.298], [4.593, 0.087, 5.009], [5.161, 6.359, 0.496], [4.084, 0.916, 8.035], [6.843, 5.165, 6.477], [9.007, 2.5, 0.524], [4.057, 8.087, 3.198], [9.834, 0.447, 3.196], [6.377, 7.134, 8.337], [6.709, 7.928, 2.053], [9.908, 1.149, 5.809], [6.341, 1.846, 10.05], [6.648, 7.791, 5.902], [2.411, 4.194, 1.076], [9.324, 8.336, 5.106], [1.957, 5.077, 6.49]], "Si": [[6.098, 6.609, 6.867], [6.748, 9.518, 2.306]]}}, "run_times": ["melt and quench on the learned potential PET-MAD-S 1.6 (with VASP's single points, to correct its pressure), 6 runs (99 atoms): 5,505 to 9,036 s each on 4 vCPUs (AMD EPYC).", "r²SCAN+rVV10 relaxation in VASP, 6 runs (99 atoms): 163 to 348 s each on 16 vCPUs (AMD EPYC, Intel Xeon).", "r²SCAN response to a field in VASP, 4 runs (99 atoms): 351 to 936 s each on 16 vCPUs (AMD EPYC, Intel Xeon).", "r²SCAN+rVV10 force constants in VASP, 4 runs (99 atoms): 290 to 483 s each on 16 vCPUs (AMD EPYC, Intel Xeon).", "r²SCAN+rVV10 elastic constants in VASP, with no result: 639 s on 16 vCPUs (Intel Xeon).", "HSE06 levels in VASP, 4 runs (99 atoms): 104 to 148 s each on 16 vCPUs (AMD EPYC).", "r²SCAN optical spectrum in VASP, 4 runs (99 atoms): 251 to 395 s each on 16 vCPUs (AMD EPYC, Intel Xeon).", "r²SCAN+rVV10 elastic constants in VASP, 5 runs (99 atoms): 552 to 1,103 s each on 16 vCPUs (AMD EPYC)."]}